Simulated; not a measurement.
{"formula": "Ba2RhTeO6", "space_group": "R-3m", "property": "Seebeck coefficient against doping and temperature", "of": {"carriers": "holes"}, "method": {"name": "Boltzmann equation at a constant relaxation time, on HSE06's bands with spin–orbit coupling, as our own script fitted them to its levels and r²SCAN's", "program": "The DFT code and BoltzTraP2 26.3.1", "known_error": "In our tests on 16 doped crystals with gaps under 1 eV in r²SCAN, it missed 66 measured coefficients by 20 μV/K in the median, and nine in ten by under 70. Our checks add no k-points between the lines that a note describes, so a value can occasionally be off by several times what they show, above all where many bands cross near an edge, as in a supercell."}, "notes": ["Each mass is that of one parabolic band with as many holes and the same conductivity or Seebeck coefficient.", "While one sign of carrier conducts, the coefficient depends on how the relaxation time changes with energy, and not on its length. The second set of values has scattering in proportion to the density of states, which in doped crystals missed measurements by more, nearly always falling short, and sometimes had the wrong sign.", "Doping only moves the Fermi level in the static crystal's bands, which is crude at 10²¹ per cm³. Phonon drag and polarons are left out, and whether the crystal can be so doped or so heated isn't calculated."], "caution": "Some of these results are doubtful; see the notes after them.", "structure": {"cell": {"a": 5.84, "c": 30.12}, "sites": [["Ba", "6c", 0, 0, 0.1207], ["Ba", "6c", 0, 0, 0.2915], ["Rh", "6c", 0, 0, 0.411], ["Te", "3a", 0, 0, 0], ["Te", "3b", 0, 0, 0.5], ["O", "18h", 0.152, 0.848, 0.4604], ["O", "18h", 0.1667, 0.8333, 0.0398]], "relaxed_in": "r²SCAN", "starting_structure": "a calculated one from the Alexandria database"}, "values": {"net_doping_per_cm3": [1e+18, 1e+19, 1e+20, 1e+21], "seebeck_coefficient_microvolt_per_K": {"300 K": [440, 248, 79, 50], "600 K": [518, 321, 131, 69], "900 K": [574, 376, 191, 79]}, "seebeck_coefficient_with_scattering_by_density_of_states_microvolt_per_K": {"300 K": [389, 202, 67, 80], "600 K": [478, 282, 100, 95], "900 K": [534, 337, 154, 97]}, "seebeck_coefficient_by_axis_microvolt_per_K": {"a": {"300 K": [444, 252, 81, 51], "600 K": [521, 324, 133, 70], "900 K": [576, 379, 192, 79]}, "c": {"300 K": [392, 194, 17, 7], "600 K": [456, 259, 83, 26], "900 K": [513, 318, 142, 42]}}, "conductivity_over_relaxation_time_1e18_per_ohm_m_s": {"300 K": [0.06, 0.61, 6.3, 35], "600 K": [0.058, 0.58, 5.4, 39], "900 K": [0.051, 0.51, 4.7, 42]}, "conductivity_over_relaxation_time_by_axis_1e18_per_ohm_m_s": {"a": {"300 K": [0.083, 0.85, 9.2, 52], "600 K": [0.083, 0.83, 7.8, 58], "900 K": [0.074, 0.74, 6.8, 62]}, "c": {"300 K": [0.014, 0.13, 0.58, 1.8], "600 K": [0.0085, 0.08, 0.48, 1.8], "900 K": [0.0056, 0.054, 0.4, 1.8]}}, "undoped_seebeck_coefficient_microvolt_per_K": {"900 K": 661}, "undoped_seebeck_coefficient_with_scattering_by_density_of_states_microvolt_per_K": {"900 K": 839}, "undoped_seebeck_coefficient_by_axis_microvolt_per_K": {"a": {"900 K": 723}, "c": {"900 K": -179}}, "undoped_conductivity_over_relaxation_time_1e18_per_ohm_m_s": {"900 K": 0.0014}, "undoped_conductivity_over_relaxation_time_by_axis_1e18_per_ohm_m_s": {"a": {"900 K": 0.002}, "c": {"900 K": 0.0003}}, "undoped_carriers_of_each_sign_per_cm3": {"900 K": 2.5e+16}, "fermi_level_below_the_valence_band_top_eV": {"300 K": [-0.06, 0.0, 0.12, 0.41], "600 K": [-0.18, -0.06, 0.1, 0.43], "900 K": [-0.33, -0.15, 0.06, 0.44]}, "conductivity_mass_in_electron_masses": {"300 K": [0.47, 0.46, 0.44, 0.8], "600 K": [0.48, 0.49, 0.52, 0.72], "900 K": [0.55, 0.55, 0.6, 0.68]}, "seebeck_mass_in_electron_masses": {"300 K": [0.66, 0.67, 0.59, 1.7], "600 K": [0.6, 0.6, 0.55, 1.2], "900 K": [0.62, 0.62, 0.64, 0.91]}, "highest_power_factor_over_relaxation_time_1e10_W_per_m_K2_s": {"300 K": 12, "600 K": 22, "900 K": 31}, "doping_at_that_power_factor_per_cm3": {"300 K": 9e+20, "600 K": 8e+20, "900 K": 8e+20}, "seebeck_coefficient_at_that_power_factor_microvolt_per_K": {"300 K": 68, "600 K": 88, "900 K": 104}, "with_a_coefficient_of_at_least_100_microvolt_per_K": {"highest_power_factor_over_relaxation_time_1e10_W_per_m_K2_s": {"300 K": 5.1, "600 K": 9.9}, "doping_at_that_power_factor_per_cm3": {"300 K": 4e+19, "600 K": 6e+19}, "seebeck_coefficient_at_that_power_factor_microvolt_per_K": {"300 K": 136, "600 K": 170}}, "gap_of_these_bands_eV": 1.47}, "ground_state": {"method": "r²SCAN", "program": "dft", "energy_above_hull_meV_per_atom": 87, "magnetic_order": "none"}, "notes_on_the_results": {"notes": ["The bands are r²SCAN's, corrected by a fit to HSE06's own levels at 34 k-points. Near the edges the fit misses a point that is left out of it by about 7 meV, on average.", "The bands have a gap of 1.47 eV, against a gap of 0.84 eV in r²SCAN with spin–orbit coupling.", "Within 0.3 eV of their top, the valence bands have maxima at the zone-boundary point k = (0, 0, 1.5) (one valley). Here k is in the reciprocal axes of the conventional cell. Valleys with a barrier of under 15 meV between them count as one. Where two bands cross, the interpolation can make the crossing look like a valley.", "The sums count the calculated bands' states within 1.2 eV of the band edges, with BoltzTraP2's limit on the Fermi function's argument (fd._FD_XMAX) set to 60. For the second set, our script finds the mean squared velocity at each energy in bins of 0.005 meV, on up to eight randomly shifted k-meshes.", "BoltzTraP2 interpolated the bands from 319 k-points that symmetry leaves distinct, and misses further points near the edges by about 3 meV. The crystal's lattice planes lie up to 10.0 Å apart, so each k-point near a band edge was put on a line of 16 across the zone, at right angles to those planes. As a check, the sums were repeated with lines of half as many, and with a Fourier series that is smoother from one line to the next, each time with other random shifts. That changes the given tables of Seebeck coefficients and conductivities by 3% or less, with a coefficient's size taken as at least 86 μV/K and at most 500.", "The undoped values hang on the gap, and the coefficient above all on the assumption that electrons and holes have the same relaxation time. At 900 K they hold only for a perfect crystal, since a real one's defects can outnumber so few carriers. At 300 and 600 K so few carriers cross the gap that they aren't given.", "The values without an axis are for grains of all orientations side by side. It can conduct under 5% as well along c as it does at best, so the coefficient there is of little use, and a few carriers of the other sign can set it.", "The highest power factor is sought among the dopings of 10¹⁷ to 10²¹ per cm³ that give the coefficient the carriers' own sign, and leave the Fermi level within 0.5 eV of the gap. At 300 and 600 K its coefficient is under 100 μV/K in size, so the carriers' own conduction of heat would leave a poor thermoelectric.", "The remaining notes are on the crystal's structure and ground state.", "In our tests on compounds of Rh, Ir, Pd, Pt or Au with oxygen or a halogen, so narrow a gap in r²SCAN was typically 45 to 65% narrower than HSE06's, which may itself be too wide."]}, "run_times": {"this_property": ["r²SCAN+SOC single point with band energies, 6 runs (20 atoms, 64 k-points): from 18 s (bands at 4 k-points) to 62 s (bands at 48 k-points) on 16 vCPUs (Intel Xeon), summing to 3.4 min.", "Gaussian-process model of a hybrid's correction to the bands, 3 runs: 1 to 2 s each on 4 vCPUs (AMD EPYC), summing to 4 s.", "HSE06+SOC single point with band energies, 3 runs (20 atoms, 16 k-points, light settings): from 2.1 min to 2.8 min (both of those: bands at 9 k-points) on 32 vCPUs (Intel Xeon), summing to 7.4 min.", "r²SCAN+SOC single point with band energies, 3 runs (20 atoms, 64 k-points): from 98 s (bands at 74 k-points) to 2.0 min (bands at 73 k-points) on 16 vCPUs (Intel Xeon), summing to 5.3 min.", "BoltzTraP2, band interpolation and Boltzmann transport, 3 runs (20 atoms, 6 bands): from 12 s to 12 s (both of those: 319 irreducible k-points) on 4 vCPUs (AMD EPYC), summing to 36 s.", "BoltzTraP2, band interpolation and search for valleys (20 atoms, 6 bands, 105 irreducible k-points): 4 s on 4 vCPUs (AMD EPYC).", "Together these used 6.3 vCPU-hours."]}}